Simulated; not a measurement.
{"formula": "ZnAl2S4", "space_group": "Fd-3m", "property": "point defect", "of": {"defect": "Zn vacancy"}, "method": {"name": "HSE06 supercell at one k-point, with the atoms held where r²SCAN left them after a search in PBEsol, and corrected for its size", "program": "VASP 6.6.1, with our DFT code for the band gap and the permittivities, and pydefect 0.10.1 for the correction", "known_error": "This sort of defect wasn't checked systematically, but donors' levels deeper than 0.1 eV were 0.3 eV from measured ones on average, and anion vacancies' 0.5 eV; it binds localised holes less deeply than our study in r²SCAN, by up to 2 eV in the widest gaps."}, "notes": ["At a charge of 0 or above, the vacancy's holes can bond the anions around it in many ways. So further starting structures brought those anions together, or moved one towards the empty site. The most promising new structures, if any, were also relaxed in r²SCAN, and count where it finds them clearly lower. A still lower one isn't ruled out.", "Only the nearest neighbours are listed, so longer bonds may be left out.", "The remaining notes are on the crystal's structure and ground state.", "The gap in r²SCAN is typically 20 to 30% too narrow, by our tests."], "caution": "Some of these results are doubtful; see the notes after them.", "values": {"host_band_gap_eV": 3.43, "stable_charges": [2, -2], "further_charges_may_be_stable": true, "transition_levels": [{"charges": "+2/-2", "above_valence_band_eV": 1.02, "below_conduction_band_eV": 2.41}]}, "structure": {"origin_choice": 2, "cell": {"a": 10.017}, "sites": [["Zn", "8a", 0.125, 0.125, 0.125], ["Al", "16d", 0.5, 0.5, 0.5], ["S", "32e", 0.2593, 0.2593, 0.2593]], "relaxed_in": "r²SCAN", "starting_structure": "a measured one from the Crystallography Open Database"}, "ground_state": {"method": "r²SCAN", "program": "our DFT code", "energy_above_hull_meV_per_atom": 0, "magnetic_order": "none"}, "notes_on_the_results": {"notes": ["Charges from +4 to −2 were calculated, in a supercell of 56 atoms whose images lie 10.0 Å apart. There, at one mean-value k-point, away from Γ, VASP relaxed 40 defect structures with PBEsol, and then, with r²SCAN, the best at each charge that the defect held. A relaxation stops, often at its first step in the second functional, once it is predicted to gain under 4 meV more in the first or 8 meV in the second, and that gain is counted. One that runs out of steps may have up to 50 meV left. The size correction (after Kumagai and Oba) uses a static permittivity of 10.6.", "VASP then ran HSE06 on five of the defect's structures and on the perfect cell, with the atoms held. Those are the states that were stable in r²SCAN or might become so, and the hybrid hasn't tested any other charge. The valence-band top is the perfect cell's highest level, moved by r²SCAN's step from its k-point to the true top, and the gap of 3.4 eV is HSE06's by our DFT code.", "A hybrid can put a charge's structures and spins in another order than r²SCAN does, and tends to favour bonds between anions. So any other one that r²SCAN had relaxed was to be repeated too, if by r²SCAN's differences of energy it would come within 0.2 eV of being stable in HSE06, within 0.5 eV at a charge that HSE06 hadn't yet run, or within 0.8 eV where it has more such bonds than r²SCAN's choice. That added one run, at a charge of +2, but that changes none of the stable states. Three further states at a charge of +4 and +3 were left out, since r²SCAN holds their carriers only loosely. One of them may be stable all the same.", "As the Fermi level rises through the gap, the defect's charge goes from +2 to −2. (+2/−2) lies 1.02 eV above the valence-band top and 2.41 eV below the conduction-band bottom. It takes more than one electron at once (negative U), and there the charge +1 lies 0.56 eV higher, 0 lies 0.69 eV higher and −1 lies 0.19 eV higher.", "Counting from the valence-band top, the study from r²SCAN's energies, in the same gap, has (+2/−1) at 0.98 eV; (−1/−2) at 1.06 eV. That study's energy at a charge of −1 isn't plain r²SCAN's, whose self-interaction tends to spread a carrier. The trapped hole's energy is taken from its orbital, as calculated in the same structure without that carrier.", "At a charge of −2, its 4 nearest S (at first 2.33 Å away) move by under 0.05 Å on average. At a charge of +2, one S atom nearby moves 2.2 Å, into the empty site, and then has 2 S at 2.08 Å.", "With self-interaction taken out, the study in r²SCAN traps a hole 1.06 eV from the valence-band top, at a charge of −1. Methods can differ by half an eV or more on such a carrier, even on one structure.", "HSE06 often makes so wide a gap too narrow, by a few tenths of an eV or, in the widest, by over 2 eV, so levels may lie further from one edge or both than is given, and one just inside the true gap may be missed."]}, "run_times": {"this_property": ["Our DFT code, r²SCAN single point (14 atoms, 4×4×4 k-mesh): 5 s on 4 vCPUs (Intel Xeon).", "Our DFT code, HSE06 single point with band energies (14 atoms, 4×4×4 k-mesh, bands at 1 k-point): 45 s on 16 vCPUs (Intel Xeon).", "Our DFT code, r²SCAN single point with band energies (14 atoms, 4×4×4 k-mesh, bands at 4 k-points): 5 s on 4 vCPUs (Intel Xeon).", "Our DFT code, r²SCAN DFPT Γ-point phonons, permittivity and Born charges with their ground state (14 atoms, 4×4×4 k-mesh, further k-points of its own for the field's response): 23 s on 16 vCPUs (Intel Xeon).", "pydefect, finite-size charge corrections, 54 runs: 1 to 4 s each on 4 vCPUs, summing to 2.2 min.", "Its runs, timed or not, include those on the perfect crystal, and the semilocal search for the defect's structures."]}}